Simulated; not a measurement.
{"formula": "HfZrRhCu", "space_group": "Amm2", "property": "Bader charges", "method": {"name": "r²SCAN, with Bader's analysis of the density", "program": "our DFT code", "known_error": "In our tests on over 100 crystals, our DFT code's and VASP's mean charges of an element differed by 0.01 e in the median, and by about 0.3 e at most, in perchlorates, where our DFT code's match a calculation with all the electrons."}, "notes": ["A Bader charge is not an oxidation state: in a salt it's usually smaller, and in an alloy it also counts how the atoms share the space.", "Our own script averages the atoms' charges, and gives any maximum of the density on a bond between two like atoms of a non-metal or metalloid to those atoms.", "Electrons between the atoms, as in an electride, count as an atom's unless the density has a maximum there.", "The values leave out spin–orbit coupling."], "structure": {"cell": {"a": 4.255, "b": 3.262, "c": 10.146}, "sites": [["Hf", "2a", 0, 0, 0], ["Zr", "2b", 0.5, 0, 0.2865], ["Rh", "2b", 0.5, 0, 0.5547], ["Cu", "2a", 0, 0, 0.7255]], "relaxed_in": "r²SCAN", "starting_structure": "a calculated one from the Alexandria database"}, "values": {"mean_charges_e": {"Hf": 1.53, "Zr": 1.5, "Rh": -1.8, "Cu": -1.23}, "mean_basin_volumes_Å3": {"Hf": 14.6, "Zr": 14.7, "Rh": 22.7, "Cu": 18.4}}, "ground_state": {"method": "r²SCAN", "program": "our DFT code", "energy_above_hull_meV_per_atom": 34, "magnetic_order": "none"}, "run_times": {"this_property": ["Our DFT code, r²SCAN single point with Bader charges (4 atoms, 3,000 k-points): 56 s on 4 vCPUs (AMD EPYC)."]}}